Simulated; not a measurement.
{"formula": "YVO4", "space_group": "I4_1/a", "property": "point defect", "of": {"defect": "Y on V's site"}, "method": {"name": "DD-RSH-CAM supercell at one k-point, with the atoms held where r²SCAN left them after a search in PBEsol, and corrected for its size", "program": "VASP 6.6.1, with our DFT code for the band gap and the permittivities, and pydefect 0.10.1 for the correction", "known_error": "This sort of defect wasn't checked systematically, but donors' levels deeper than 0.1 eV were 0.4 eV from measured ones on average, and anion vacancies' 0.2 eV."}, "notes": ["Charges from +4 to −2 were calculated, in a supercell of 60 atoms whose images lie 9.7 Å apart. There, at one mean-value k-point, away from Γ, VASP relaxed 23 defect structures with PBEsol, and then, with r²SCAN, the best at each charge that the defect held. A relaxation stops, often at its first step in the second functional, once it is predicted to gain under 4 meV more in the first or 8 meV in the second, and that gain is counted. One that runs out of steps may have up to 50 meV left. The size correction (after Kumagai and Oba) uses a static permittivity of 12.0 to 17.4 by axis.", "The remaining notes are on the crystal's structure and ground state.", "A real form can lie above another if it is made at high pressure or temperature. DFT can also misrank two forms, as r²SCAN puts rutile above anatase, and hcp Co above bcc.", "In our tests on thirteen oxides of pentavalent V, the gap in r²SCAN was from 13% narrower than the measured one to 30% wider, and more often wider."], "caution": "Some of these results are doubtful; see the notes after them.", "structure": {"origin_choice": 2, "cell": {"a": 5.028, "c": 11.203}, "sites": [["Y", "4a", 0, 0.25, 0.125], ["V", "4b", 0, 0.25, 0.625], ["O", "16f", 0.1446, 0.0034, 0.2946]], "relaxed_in": "r²SCAN", "starting_structure": "a calculated one from the Materials Project"}, "values": {"host_band_gap_eV": 5.71, "stable_charges": null, "transition_levels": [{"charges": "+4/+2", "above_valence_band_eV": null, "below_conduction_band_eV": null}, {"charges": "+2/-1", "above_valence_band_eV": 2.1, "below_conduction_band_eV": 3.61}, {"charges": "-1/-2", "above_valence_band_eV": 2.61, "below_conduction_band_eV": 3.1}]}, "ground_state": {"method": "r²SCAN", "program": "our DFT code", "energy_above_hull_meV_per_atom": 24, "magnetic_order": "none"}, "notes_on_the_results": {"notes": ["VASP then ran DD-RSH-CAM on eight of the defect's structures and on the perfect cell, with the atoms held. Those are the states that were stable in r²SCAN or might become so, and the hybrid hasn't tested any other charge. The valence-band top is the perfect cell's highest level, moved by r²SCAN's step from its k-point to the true top, and the gap of 5.7 eV is DD-RSH-CAM's by our DFT code. DD-RSH-CAM's share of exact exchange falls from 100% at short range to 22% at long range, which is the inverse of the crystal's electronic permittivity, and is half way between at 0.3 Å. Where a band edge is made of d levels whose shell isn't full, DD-RSH-CAM's gap can be far too wide: by 1 to 3 eV in the monoxides from MnO to NiO (Liu et al., 2020, J. Phys.: Condens. Matter 32, 015502). In our tests it is 0.7 eV too wide in TiO₂, whose shell is empty, and in LiCoO₂, whose cobalt has no moment, it is 6.5 eV where HSE06 gives 4.2.", "The study in r²SCAN has these doubts. At a charge of +4, but for the move of the valence-band top to HSE06's, holes are bound hardly more deeply than in the perfect crystal, if at all, and may lie on the host. So that charge isn't counted. By this method a hole also traps itself in the perfect crystal, by 0.31 eV, so no more than the rest of its depth binds it to the defect. Whether a charge more positive than +2 is stable isn't known, since that turns on an energy that this method can't give. The hybrid ran only on its structures, so a level beside a charge of +4 isn't settled here either.", "As the Fermi level rises through the gap, the defect's charge seems to go from +4 to +2, then −1, then −2. (+4/+2) isn't settled, and came out 2.00 eV above the valence-band top and 3.71 eV below the conduction-band bottom. It takes more than one electron at once (negative U), and there the charge +3 lies 0.50 eV higher. (+2/−1) lies 2.10 eV above the valence-band top and 3.61 eV below the conduction-band bottom. It takes more than one electron at once (negative U), and there the charge +1 lies 0.17 eV higher and 0 lies 0.18 eV higher. (−1/−2) lies 2.61 eV above the valence-band top and 3.10 eV below the conduction-band bottom.", "Counting from the valence-band top, the study from r²SCAN's energies, in HSE06's gap of 4.4 eV, has (+4/+2) at 1.07 eV; (+2/−1) unsettled at 1.27 eV; (−1/−2) at 1.71 eV. That puts (+4/+2) 3.32 eV and (−1/−2) 2.69 eV below HSE06's conduction-band bottom. That study's energy at a charge of −1 isn't plain r²SCAN's, whose self-interaction tends to spread a carrier. The trapped hole's energy is taken from its orbital, as calculated in the same structure without that carrier. Not all of that study's levels are settled.", "At a charge of −2, it has 4 O at 2.09 Å, where V had 4 O at 1.72 Å. At a charge of −1, with one unpaired electron and 61% of the atoms' spin on one O, it has 4 O at 2.08 to 2.17 Å, where V had 4 O at 1.72 Å. At a charge of +2, it has 6 O at 2.02 to 2.38 Å, where V had 4 O at 1.72 Å, and lies 0.4 Å off the site, and one O atom has moved 1.3 Å off its site. At a charge of +4, it has 4 O at 2.07 to 2.28 Å, where V had 4 O at 1.72 Å, and 6 O atoms have moved 0.6 to 0.7 Å off their sites.", "At a charge of +2, DD-RSH-CAM leaves a force of 1.9 eV/Å, net of any in the perfect cell, on an atom, so that state might gain up to some tenths of an eV by relaxing. With self-interaction taken out, the study in r²SCAN traps a hole 1.71 eV from the valence-band top, at a charge of −1. Methods can differ by half an eV or more on such a carrier, even on one structure.", "This Y has no valence electron left to give once the defect's charge is −2, so at +2 and +4 the further holes are on the host's atoms, some of which may have formed a new bond. Only the nearest neighbours are listed, so longer bonds may be left out.", "The remaining notes are on the crystal's structure and ground state.", "The crystal lies 24 meV per atom above another structure of this formula, a measured one (COD 9009764) in space group I4_1/amd."]}, "run_times": {"this_property": ["Our DFT code, r²SCAN DFPT permittivity and Born charges with their ground state (12 atoms, 75 k-points, further k-points of its own for the field's response): 6 s on 16 vCPUs (AMD EPYC).", "Our DFT code, RPA@r²SCAN dielectric matrix at one q-point with its ground state (12 atoms, 9 k-points, 1,271 empty bands, 150 eV screening cutoff): 18 s on 16 vCPUs (AMD EPYC).", "Our DFT code, DD-RSH-CAM single point (12 atoms, 32 k-points): 17 s on 16 vCPUs (AMD EPYC).", "Our DFT code, DD-RSH-CAM's screened stand-in single point with band energies (12 atoms, 32 k-points, bands at 2 k-points): 28 s on 16 vCPUs (AMD EPYC).", "Our DFT code, r²SCAN single point (12 atoms, 75 k-points): 4 s on 4 vCPUs (Intel Xeon 6975P-C).", "Our DFT code, HSE06 single point with band energies (12 atoms, 32 k-points, bands at 2 k-points): 19 s on 16 vCPUs (Intel Xeon).", "Our DFT code, r²SCAN single point with band energies (12 atoms, 128 k-points, bands at 4 k-points): 6 s on 4 vCPUs (AMD EPYC).", "Our DFT code, r²SCAN DFPT Γ-point phonons, permittivity and Born charges with their ground state (12 atoms, 75 k-points, further k-points of its own for the field's response): 27 s on 4 vCPUs (Intel Xeon 6975P-C).", "pydefect, finite-size charge corrections, 35 runs: 1 to 4 s each on 4 vCPUs (AMD EPYC), summing to 83 s.", "Its runs, timed or not, include those on the perfect crystal, and the semilocal search for the defect's structures."]}}